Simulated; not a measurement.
{"formula": "W", "space_group": "Im-3m", "property": "core-level binding energy in X-ray photoemission", "of": {"line": "W 4f7/2"}, "method": {"name": "HSE06 without the valence electrons' spin–orbit coupling, with a core electron lifted to the Fermi level on one atom in a supercell of 27 atoms, and the valence electrons relaxed (ΔSCF)", "program": "dft", "known_error": "In our tests without moments, this calculation in HSE06 put 15 measured lines of elements past Ti too low by 0.4 to 2.8 eV, so only differences between one element's crystals should be set against measurements."}, "notes": ["The energies are the calculation's own, with no measured line to set their scale. In the supercell, the DFT code's search for a lower state of the electrons was off. Satellites, vibrations and surfaces are left out."], "structure": {"cell": {"a": 3.169}, "sites": [["W", "2a", 0, 0, 0]], "relaxed_in": "r²SCAN", "starting_structure": "a measured one from the Crystallography Open Database"}, "values": {"binding_energy_from_the_fermi_level_eV": 31.32, "counted_from": "the Fermi level"}, "ground_state": {"method": "r²SCAN", "program": "dft", "energy_above_hull_meV_per_atom": 0, "magnetic_order": "none"}, "notes_on_the_results": {"notes": ["The same calculation in plain r²SCAN gives 31.94 eV. Part of that difference is the core's own, and alike in all of the element's crystals.", "The energies include +0.18 eV, by which a finer search of the k-points moves their zero in the ground state's own functional."]}, "run_times": {"this_property": ["HSE06 single point (1 atom, 12×12×12 k-mesh): 11 s on 16 vCPUs (AMD EPYC).", "HSE06 ΔSCF core-level binding energy from a ground state and a spin-polarised core-hole run (27 atoms, 4×4×4 k-mesh): 7.2 min on 16 vCPUs (AMD EPYC).", "r²SCAN single point (1 atom, 12×12×12 k-mesh): 3 s on 4 vCPUs (AMD EPYC).", "r²SCAN ΔSCF core-level binding energy from a ground state and a spin-polarised core-hole run (27 atoms, 4×4×4 k-mesh): 21 s on 16 vCPUs (AMD EPYC).", "Together these used 2.1 vCPU-hours."]}}